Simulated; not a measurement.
{"pair": "Pd–Ag", "atomic_numbers": [46, 47], "series": ["Short-range repulsion between Pd and another atom", "Short-range repulsion between Ag and another atom"], "about": "The energy of two neutral atoms as they're pushed together, over that of the separate atoms in the same method. It sets how an ion scatters and slows in plasma etching, sputtering and implantation. Each value is that of the lowest electronic state found with the nuclei at rest. A real collision can be too fast to stay in that state, and can eject electrons, and in a solid the neighbours change the last few eV.", "method": "All-electron calculations in PySCF, spin-unrestricted, with scalar relativity (spin-free X2C), Gaussian nuclei, density fitting and no spin–orbit coupling. The basis is Dyall's uncontracted all-electron triple-zeta one, to which we added even-tempered diffuse functions, and d and f functions in its gaps. It has no counterpoise correction. Of the functionals, r²SCAN is the main one, and only ωB97M-V has a term for dispersion.", "search": "At each distance r²SCAN searched the spins and the numbers of filled σ, π, δ and φ orbitals, in the like double-zeta basis, with real orbitals and the symmetry C2v. It moved one electron at a time, tried the neighbouring distances' configurations and orbitals, and tried opposite spins on the two atoms. The other methods ranked up to twelve of its configurations within 2 eV of its lowest, in that basis. Its own lowest few and each of theirs were then run in the triple-zeta basis, where each method gives its lowest. They all start from r²SCAN's orbitals, so they can miss a state that it puts higher or lacks, as where Hartree–Fock would part the two spins further, or slide into another of the same symmetry. No solution's stability was tested, so one may be a saddle point, and too high. For each free atom, up to eight within 2 eV were run in every method. A d-block atom was also run from every high-spin filling of its s and d orbitals, and of their hybrids. Under about 100 eV, Hartree–Fock then made a like search of its own for the pair, and gives the lower of its two results. MP2 and CCSD(T) weren't run on that search's states.", "correlated_methods": "CCSD(T) is unrestricted MP2 in the triple-zeta basis, plus the difference between CCSD(T) and MP2 in the double-zeta one, without its highest empty orbitals. For the pair it's the lowest over the configurations that are lowest in r²SCAN, ωB97M-V or MP2. A run with an amplitude over 0.6 has broken down, and isn't counted, for the pair or for an atom. CCSD(T) also needs the same Hartree–Fock determinant in both bases. So under 100 eV it isn't given where a jump in the difference between their MP2 correlation energies suggests otherwise, as at about 0.2% of points. MP2 and CCSD(T) correlate the outer 21 of the 93 electrons, and are given only at distances where a gap still lies between those and the rest. In MP2 tests of four heavy pairs that freeze shallow shells, that raised the repulsion by up to 4% at 20 to 110 eV, and by up to 16% at a few eV.", "formulas": "ZBL, Kr–C and Molière aren't calculations of this pair. They're the general screened Coulomb formulas that simulators of sputtering and implantation use, with the last two on Firsov's screening length, as in SDTrimSP's manual (Mutzke et al., report IPP 2019-02).", "numerical_checks": "A sample of 89 pairs was searched again, about twice as widely. Atoms with open d shells are the hardest to search, and there is one such atom in 39 of those pairs, and two in 14. Of the sample's 1845 distances, the second search was over 0.05 eV lower at 5 (at worst by 0.08 eV, for Mg–La at 2.2 Å, or 4% of its energy of 2.11 eV), and the first at 4 (at worst by 0.12 eV, for Br–Zr at 2 Å, or 7.1% of its energy of -1.67 eV). At 24 test geometries of 12 pairs, a much finer grid, exact integrals on the same density, and dropping fewer nearly dependent functions each moved r²SCAN's repulsion by at most 0.004 eV, and at most 0.7%.", "lab_check": "This sort of pair hasn't been checked against measurements, which we have only for pairs of noble gases. Pairs of noble gases missed our check against 26 curves of 14 pairs, which were fitted to the scattering of fast beams between 1954 and 1974, and mostly come from one review (Leonas, Sov. Phys. Usp. 15, 266 (1973)). At the middles of those curves, from 0.4 to 78 eV, r²SCAN's closest approach is off by a mean 5.4% (the mark was 5%, the signed mean is +3.7% and the worst 13%), CCSD(T)'s by 5.4% and the ZBL formula's by 9.7%. In its changes between pairs, of a mean 0.61 Å, r²SCAN is off by 21% (the mark was a third), with the right sign in 219 of the 222 over 0.1 Å.", "doubts": ["Some of these results are doubtful; see the notes after them."], "free_atoms_in_r²SCAN": {"Pd": {"spin": 0, "highest_filled_level_eV": -4.03, "spin_in_other_methods": {"Hartree–Fock": 2}}, "Ag": {"spin": 1, "highest_filled_level_eV": -4.94}}, "energies_eV": [{"distance_Å": 0.35, "r²SCAN": 8489.2, "LDA": 8465.6, "PBE0": 8483.8, "ωB97M-V": 8489.5, "Hartree–Fock": 8501.8, "ZBL": 8529.0, "Kr–C": 7987.5, "Molière": 8955.0}, {"distance_Å": 0.4, "r²SCAN": 5823.7, "LDA": 5804.6, "PBE0": 5819.9, "ωB97M-V": 5824.4, "Hartree–Fock": 5834.1, "ZBL": 5895.4, "Kr–C": 5491.9, "Molière": 6436.6}, {"distance_Å": 0.45, "r²SCAN": 4173.1, "LDA": 4157.1, "PBE0": 4170.6, "ωB97M-V": 4174.3, "Hartree–Fock": 4181.9, "ZBL": 4189.6, "Kr–C": 3876.2, "Molière": 4727.2}, {"distance_Å": 0.5, "r²SCAN": 3090.3, "LDA": 3078.5, "PBE0": 3089.0, "ωB97M-V": 3092.2, "Hartree–Fock": 3098.9, "ZBL": 3045.1, "Kr–C": 2795.9, "Molière": 3527.1}, {"distance_Å": 0.6, "r²SCAN": 1763.3, "LDA": 1753.2, "PBE0": 1762.0, "ωB97M-V": 1764.5, "Hartree–Fock": 1771.4, "ZBL": 1695.2, "Kr–C": 1532.2, "Molière": 2030.6}, {"distance_Å": 0.7, "r²SCAN": 1007.7, "LDA": 1000.2, "PBE0": 1006.6, "ωB97M-V": 1008.8, "Hartree–Fock": 1013.0, "ZBL": 994.7, "Kr–C": 885.4, "Molière": 1205.9}, {"distance_Å": 0.8, "r²SCAN": 585.4, "LDA": 580.3, "PBE0": 584.9, "ωB97M-V": 586.5, "Hartree–Fock": 588.5, "ZBL": 606.9, "Kr–C": 531.8, "Molière": 731.7}, {"distance_Å": 0.9, "r²SCAN": 356.7, "LDA": 353.0, "PBE0": 356.5, "ωB97M-V": 357.8, "Hartree–Fock": 358.9, "ZBL": 381.9, "Kr–C": 328.6, "Molière": 451.2}, {"distance_Å": 1.0, "r²SCAN": 227.0, "LDA": 224.6, "PBE0": 227.4, "ωB97M-V": 228.7, "Hartree–Fock": 229.4, "MP2": 229.1, "CCSD(T)": 229.3, "ZBL": 246.6, "Kr–C": 207.3, "Molière": 281.7}, {"distance_Å": 1.1, "r²SCAN": 146.6, "LDA": 144.6, "PBE0": 147.1, "ωB97M-V": 148.3, "Hartree–Fock": 148.9, "MP2": 148.2, "CCSD(T)": 148.5, "ZBL": 162.8, "Kr–C": 132.9, "Molière": 177.7}, {"distance_Å": 1.2, "r²SCAN": 95.59, "LDA": 93.48, "PBE0": 96.33, "ωB97M-V": 97.3, "Hartree–Fock": 99.04, "MP2": 97.16, "CCSD(T)": 97.52, "ZBL": 109.7, "Kr–C": 86.19, "Molière": 113.0}, {"distance_Å": 1.3, "r²SCAN": 61.61, "LDA": 59.66, "PBE0": 62.36, "ωB97M-V": 63.26, "Hartree–Fock": 65.54, "MP2": 62.64, "CCSD(T)": 63.04, "ZBL": 75.21, "Kr–C": 56.44, "Molière": 72.39}, {"distance_Å": 1.4, "r²SCAN": 39.52, "LDA": 37.79, "PBE0": 40.36, "ωB97M-V": 41.19, "Hartree–Fock": 43.56, "MP2": 40.51, "CCSD(T)": 40.85, "ZBL": 52.44, "Kr–C": 37.24, "Molière": 46.64}, {"distance_Å": 1.5, "r²SCAN": 25.03, "LDA": 23.52, "PBE0": 25.85, "ωB97M-V": 26.62, "Hartree–Fock": 28.92, "MP2": 25.63, "CCSD(T)": 26.12, "ZBL": 37.12, "Kr–C": 24.73, "Molière": 30.2}, {"distance_Å": 1.6, "r²SCAN": 15.47, "LDA": 14.17, "PBE0": 16.24, "ωB97M-V": 16.92, "Hartree–Fock": 18.86, "MP2": 16.05, "CCSD(T)": 16.43, "ZBL": 26.64, "Kr–C": 16.5, "Molière": 19.65}, {"distance_Å": 1.8, "r²SCAN": 5.163, "LDA": 4.196, "PBE0": 5.861, "ωB97M-V": 6.377, "Hartree–Fock": 7.854, "MP2": 5.885, "CCSD(T)": 5.979, "ZBL": 14.21, "Kr–C": 7.44, "Molière": 8.407}, {"distance_Å": 2.0, "r²SCAN": 0.871, "LDA": 0.142, "PBE0": 1.477, "ωB97M-V": 1.84, "Hartree–Fock": 2.996, "MP2": 1.67, "CCSD(T)": 1.584, "ZBL": 7.888, "Kr–C": 3.399, "Molière": 3.642}, {"distance_Å": 2.2, "r²SCAN": -0.845, "LDA": -1.413, "PBE0": -0.338, "ωB97M-V": -0.079, "Hartree–Fock": 0.849, "MP2": 0.006, "CCSD(T)": -0.214, "ZBL": 4.512, "Kr–C": 1.569, "Molière": 1.594}, {"distance_Å": 2.4, "r²SCAN": -1.416, "LDA": -1.875, "PBE0": -0.98, "ωB97M-V": -0.775, "Hartree–Fock": -0.067, "MP2": -0.491, "CCSD(T)": -0.822, "ZBL": 2.641, "Kr–C": 0.731, "Molière": 0.703}], "closest_approach": {"about": "The turning point of a head-on collision with that energy in the centre-of-mass frame, by interpolating each method's energies.", "values": [{"energy_eV": 1, "distance_Å": {"r²SCAN": 1.99, "LDA": 1.938, "PBE0": 2.038, "ωB97M-V": 2.066, "Hartree–Fock": 2.181, "MP2": 2.057, "CCSD(T)": 2.047, "ZBL": 2.779, "Kr–C": 2.318, "Molière": 2.314}, "formulas'_errors_in_%_of_r²SCAN's_distance": {"ZBL": 39.6, "Kr–C": 16.5, "Molière": 16.3}, "of_the_methods_but_Hartree–Fock": {"spread_in_%_of_r²SCAN's_distance": 6.4, "against_ZBL": "all stop the atoms closer together"}}, {"energy_eV": 3, "distance_Å": {"r²SCAN": 1.879, "LDA": 1.843, "PBE0": 1.909, "ωB97M-V": 1.93, "Hartree–Fock": 2.0, "MP2": 1.915, "CCSD(T)": 1.915, "ZBL": 2.352, "Kr–C": 2.032, "Molière": 2.047}, "formulas'_errors_in_%_of_r²SCAN's_distance": {"ZBL": 25.2, "Kr–C": 8.2, "Molière": 8.9}, "of_the_methods_but_Hartree–Fock": {"spread_in_%_of_r²SCAN's_distance": 4.7, "against_ZBL": "all stop the atoms closer together"}}, {"energy_eV": 10, "distance_Å": {"r²SCAN": 1.684, "LDA": 1.663, "PBE0": 1.699, "ωB97M-V": 1.711, "Hartree–Fock": 1.746, "MP2": 1.697, "CCSD(T)": 1.702, "ZBL": 1.918, "Kr–C": 1.725, "Molière": 1.759}, "formulas'_errors_in_%_of_r²SCAN's_distance": {"ZBL": 13.9, "Kr–C": 2.4, "Molière": 4.4}, "of_the_methods_but_Hartree–Fock": {"spread_in_%_of_r²SCAN's_distance": 2.8, "against_ZBL": "all stop the atoms closer together"}}, {"energy_eV": 30, "distance_Å": {"r²SCAN": 1.461, "LDA": 1.449, "PBE0": 1.467, "ωB97M-V": 1.473, "Hartree–Fock": 1.491, "MP2": 1.466, "CCSD(T)": 1.469, "ZBL": 1.564, "Kr–C": 1.453, "Molière": 1.502}, "formulas'_errors_in_%_of_r²SCAN's_distance": {"ZBL": 7.0, "Kr–C": -0.6, "Molière": 2.8}, "of_the_methods_but_Hartree–Fock": {"spread_in_%_of_r²SCAN's_distance": 1.6, "against_ZBL": "all stop the atoms closer together"}}, {"energy_eV": 100, "distance_Å": {"r²SCAN": 1.19, "LDA": 1.185, "PBE0": 1.191, "ωB97M-V": 1.194, "Hartree–Fock": 1.198, "MP2": 1.193, "CCSD(T)": 1.194, "ZBL": 1.224, "Kr–C": 1.165, "Molière": 1.227}, "formulas'_errors_in_%_of_r²SCAN's_distance": {"ZBL": 2.9, "Kr–C": -2.0, "Molière": 3.2}, "of_the_methods_but_Hartree–Fock": {"spread_in_%_of_r²SCAN's_distance": 0.8, "against_ZBL": "all stop the atoms closer together"}}, {"energy_eV": 300, "distance_Å": {"r²SCAN": 0.937, "LDA": 0.935, "PBE0": 0.938, "ωB97M-V": 0.939, "Hartree–Fock": 0.939, "ZBL": 0.955, "Kr–C": 0.919, "Molière": 0.987}, "formulas'_errors_in_%_of_r²SCAN's_distance": {"ZBL": 1.8, "Kr–C": -1.9, "Molière": 5.2}, "of_the_methods_but_Hartree–Fock": {"spread_in_%_of_r²SCAN's_distance": 0.4, "against_ZBL": "all stop the atoms closer together"}}, {"energy_eV": 1000, "distance_Å": {"r²SCAN": 0.701, "LDA": 0.7, "PBE0": 0.701, "ωB97M-V": 0.702, "Hartree–Fock": 0.702, "ZBL": 0.699, "Kr–C": 0.677, "Molière": 0.737}, "formulas'_errors_in_%_of_r²SCAN's_distance": {"ZBL": -0.3, "Kr–C": -3.5, "Molière": 5.1}, "of_the_methods_but_Hartree–Fock": {"spread_in_%_of_r²SCAN's_distance": 0.2, "against_ZBL": "all stop the atoms farther apart"}}, {"energy_eV": 3000, "distance_Å": {"r²SCAN": 0.505, "LDA": 0.504, "PBE0": 0.505, "ωB97M-V": 0.505, "Hartree–Fock": 0.506, "ZBL": 0.502, "Kr–C": 0.489, "Molière": 0.529}, "formulas'_errors_in_%_of_r²SCAN's_distance": {"ZBL": -0.5, "Kr–C": -3.2, "Molière": 4.7}, "of_the_methods_but_Hartree–Fock": {"spread_in_%_of_r²SCAN's_distance": 0.2, "against_ZBL": "all stop the atoms farther apart"}}]}, "momentum_transfer_cross_section": {"about": "The classical scattering integral of 1 − cos θ over the impact area, at that energy in the centre-of-mass frame, by our own quadrature. A calculated curve counts only where it's positive, so the pair's attraction is left out. The nuclear stopping is the energy that the moving atom loses to one at rest, integrated over the impact area, and so is that area times half its loss in a head-on collision. It's for the elements' mean masses, and leaves out electronic stopping.", "values": [{"energy_eV": 100, "area_Å²": {"r²SCAN": 5.09, "LDA": 5.04, "PBE0": 5.1, "ωB97M-V": 5.13, "Hartree–Fock": 5.18, "MP2": 5.11, "CCSD(T)": 5.12, "ZBL": 5.44, "Kr–C": 4.88, "Molière": 5.34}, "formulas'_errors_in_%_of_r²SCAN's_area": {"ZBL": 7.0, "Kr–C": -4.1, "Molière": 4.9}, "nuclear_stopping": {"Pd on Ag": {"energy_in_the_laboratory_eV": 199, "eV_Å²": {"r²SCAN": 505.0, "ZBL": 541.0}}, "Ag on Pd": {"energy_in_the_laboratory_eV": 201, "eV_Å²": {"r²SCAN": 512.0, "ZBL": 548.0}}}}, {"energy_eV": 300, "area_Å²": {"r²SCAN": 3.27, "LDA": 3.26, "PBE0": 3.27, "ωB97M-V": 3.28, "Hartree–Fock": 3.28, "ZBL": 3.38, "Kr–C": 3.12, "Molière": 3.54}, "formulas'_errors_in_%_of_r²SCAN's_area": {"ZBL": 3.3, "Kr–C": -4.5, "Molière": 8.4}, "nuclear_stopping": {"Pd on Ag": {"energy_in_the_laboratory_eV": 596, "eV_Å²": {"r²SCAN": 975.0, "ZBL": 1010.0}}, "Ag on Pd": {"energy_in_the_laboratory_eV": 604, "eV_Å²": {"r²SCAN": 988.0, "ZBL": 1020.0}}}}, {"energy_eV": 1000, "area_Å²": {"r²SCAN": 1.85, "LDA": 1.85, "PBE0": 1.85, "ωB97M-V": 1.86, "Hartree–Fock": 1.86, "ZBL": 1.87, "Kr–C": 1.76, "Molière": 2.07}, "formulas'_errors_in_%_of_r²SCAN's_area": {"ZBL": 1.0, "Kr–C": -5.3, "Molière": 11.4}, "nuclear_stopping": {"Pd on Ag": {"energy_in_the_laboratory_eV": 1987, "eV_Å²": {"r²SCAN": 1840.0, "ZBL": 1860.0}}, "Ag on Pd": {"energy_in_the_laboratory_eV": 2014, "eV_Å²": {"r²SCAN": 1870.0, "ZBL": 1890.0}}}}, {"energy_eV": 3000, "area_Å²": {"r²SCAN": 1.03, "LDA": 1.02, "PBE0": 1.03, "ωB97M-V": 1.03, "Hartree–Fock": 1.03, "ZBL": 1.01, "Kr–C": 0.952, "Molière": 1.13}, "formulas'_errors_in_%_of_r²SCAN's_area": {"ZBL": -1.9, "Kr–C": -7.4, "Molière": 9.6}, "nuclear_stopping": {"Pd on Ag": {"energy_in_the_laboratory_eV": 5960, "eV_Å²": {"r²SCAN": 3060.0, "ZBL": 3000.0}}, "Ag on Pd": {"energy_in_the_laboratory_eV": 6041, "eV_Å²": {"r²SCAN": 3100.0, "ZBL": 3040.0}}}}]}, "electronic_states": {"about": "In r²SCAN. The screening is the energy as a share of the bare nuclei's repulsion. The spin is the excess of electrons with one spin over those with the other, or 2S. Where S² is well over S(S + 1), the determinant mixes several spin states, and its spin needn't be the true ground state's. Other methods' spins are given where their lowest configuration's differs. A dipole is positive if the second atom's end is. The next configuration's energy is over the lowest's, and is given only where one that was run lies within 1 eV. It has to differ in its numbers of σ, π, δ or φ electrons, or of doubly filled orbitals.", "values": [{"distance_Å": 0.35, "screening": 0.0954, "electrons": "36 σ, 39 π, 14 δ, 4 φ", "spin": 3, "S²": 3.8, "highest_filled_level_eV": -4.83, "dipole_D": -0.2, "next_configuration_eV": 0.03, "starts_tried": 22}, {"distance_Å": 0.4, "screening": 0.0748, "electrons": "36 σ, 38 π, 15 δ, 4 φ", "spin": 5, "S²": 8.78, "highest_filled_level_eV": -5.23, "dipole_D": -0.56, "next_configuration_eV": 0.42, "starts_tried": 26}, {"distance_Å": 0.45, "screening": 0.0603, "electrons": "36 σ, 37 π, 16 δ, 4 φ", "spin": 5, "S²": 8.85, "highest_filled_level_eV": -4.53, "dipole_D": -0.48, "spin_in_other_methods": {"Hartree–Fock": 7}, "next_configuration_eV": 0.14, "starts_tried": 30}, {"distance_Å": 0.5, "screening": 0.0496, "electrons": "36 σ, 38 π, 18 δ, 1 φ", "spin": 5, "S²": 8.77, "highest_filled_level_eV": -5.64, "dipole_D": -0.65, "spin_in_other_methods": {"Hartree–Fock": 7}, "next_configuration_eV": 0.68, "starts_tried": 23}, {"distance_Å": 0.6, "screening": 0.034, "electrons": "37 σ, 40 π, 16 δ", "spin": 1, "S²": 0.76, "highest_filled_level_eV": -5.18, "dipole_D": -0.67, "starts_tried": 12}, {"distance_Å": 0.7, "screening": 0.0227, "electrons": "37 σ, 40 π, 16 δ", "spin": 1, "S²": 0.76, "highest_filled_level_eV": -5.6, "dipole_D": -0.5, "starts_tried": 8}, {"distance_Å": 0.8, "screening": 0.015, "electrons": "37 σ, 40 π, 16 δ", "spin": 1, "S²": 0.76, "highest_filled_level_eV": -6.06, "dipole_D": -0.61, "next_configuration_eV": 0.87, "starts_tried": 7}, {"distance_Å": 0.9, "screening": 0.0103, "electrons": "37 σ, 40 π, 16 δ", "spin": 1, "S²": 0.76, "highest_filled_level_eV": -5.96, "dipole_D": -0.89, "next_configuration_eV": 0.31, "starts_tried": 15}, {"distance_Å": 1.0, "screening": 0.00729, "electrons": "37 σ, 40 π, 16 δ", "spin": 5, "S²": 8.76, "highest_filled_level_eV": -5.0, "dipole_D": -0.14, "spin_in_other_methods": {"LDA": 3, "ωB97M-V": 3}, "next_configuration_eV": 0.27, "starts_tried": 19}, {"distance_Å": 1.1, "screening": 0.00518, "electrons": "37 σ, 40 π, 16 δ", "spin": 5, "S²": 8.76, "highest_filled_level_eV": -5.77, "dipole_D": -0.25, "next_configuration_eV": 0.77, "starts_tried": 20}, {"distance_Å": 1.2, "screening": 0.00368, "electrons": "37 σ, 40 π, 16 δ", "spin": 1, "S²": 1.38, "highest_filled_level_eV": -4.63, "dipole_D": -1.47, "spin_in_other_methods": {"Hartree–Fock": 3, "MP2": 3, "CCSD(T)": 3}, "next_configuration_eV": 0.24, "starts_tried": 17}, {"distance_Å": 1.3, "screening": 0.00257, "electrons": "37 σ, 40 π, 16 δ", "spin": 1, "S²": 0.78, "highest_filled_level_eV": -4.24, "dipole_D": -0.65, "next_configuration_eV": 0.73, "starts_tried": 14}, {"distance_Å": 1.4, "screening": 0.00178, "electrons": "37 σ, 40 π, 16 δ", "spin": 1, "S²": 0.76, "highest_filled_level_eV": -4.17, "dipole_D": -0.48, "starts_tried": 14}, {"distance_Å": 1.5, "screening": 0.00121, "electrons": "37 σ, 40 π, 16 δ", "spin": 1, "S²": 0.75, "highest_filled_level_eV": -4.27, "dipole_D": -0.47, "starts_tried": 14}, {"distance_Å": 1.6, "screening": 0.000795, "electrons": "37 σ, 40 π, 16 δ", "spin": 1, "S²": 0.75, "highest_filled_level_eV": -4.59, "dipole_D": -0.44, "next_configuration_eV": 0.91, "starts_tried": 14}, {"distance_Å": 1.8, "screening": 0.000299, "electrons": "37 σ, 40 π, 16 δ", "spin": 1, "S²": 0.75, "highest_filled_level_eV": -5.32, "dipole_D": -0.34, "next_configuration_eV": 0.59, "starts_tried": 14}, {"distance_Å": 2.0, "screening": 5.59e-05, "electrons": "37 σ, 40 π, 16 δ", "spin": 1, "S²": 0.76, "highest_filled_level_eV": -5.44, "dipole_D": -0.23, "next_configuration_eV": 0.45, "starts_tried": 14}, {"distance_Å": 2.2, "screening": -5.97e-05, "electrons": "37 σ, 40 π, 16 δ", "spin": 1, "S²": 0.75, "highest_filled_level_eV": -5.17, "dipole_D": -0.03, "next_configuration_eV": 0.46, "starts_tried": 14}, {"distance_Å": 2.4, "screening": -0.000109, "electrons": "37 σ, 40 π, 16 δ", "spin": 1, "S²": 0.75, "highest_filled_level_eV": -4.94, "dipole_D": 0.15, "next_configuration_eV": 0.5, "starts_tried": 14}]}, "convergence_with_the_basis": [{"distance_Å": 0.5, "r²SCAN_eV": {"double_zeta": 3118.4, "triple_zeta": 3090.3, "quadruple_zeta": 3077.7}, "triple_over_quadruple_in_%": 0.4}, {"distance_Å": 0.9, "r²SCAN_eV": {"double_zeta": 364.2, "triple_zeta": 356.7, "quadruple_zeta": 354.4}, "triple_over_quadruple_in_%": 0.6}, {"distance_Å": 1.5, "r²SCAN_eV": {"double_zeta": 25.5, "triple_zeta": 25.03, "quadruple_zeta": 24.95}, "triple_over_quadruple_in_%": 0.3}, {"distance_Å": 1.8, "r²SCAN_eV": {"double_zeta": 5.281, "triple_zeta": 5.163, "quadruple_zeta": 5.141}, "triple_over_quadruple_in_%": 0.4}], "against_VASP": {"about": "How close VASP's PAW files can come. These are other runs than those above: r²SCAN without spin and with Fermi smearing of 0.3 eV, for the pair and its atoms, so that both codes treat spin and occupations alike. The values are free energies. VASP had its PBE-made files, a cubic box of 11 Å and the stated cutoff. Its error is against PySCF with all electrons, and includes those of its frozen cores, its overlapping spheres, its cutoff and its box, and that of PySCF's basis. The box's reached 3.5% in tests with Cs, at 3 eV. VASP's error is given as a percentage only where the all-electron repulsion is over 3 eV. A null is a run that didn't converge or finish, as VASP's may not where its spheres overlap far.", "values": [{"distance_Å": 1.0, "all_electrons_eV": 227.4, "VASP_eV": {"Pd and Ag at 400 eV": 59.38, "Pd_pv and Ag_pv at 400 eV": 208.9, "Pd_sv_GW and Ag_sv_GW at 900 eV": 267.3}, "error_in_%": {"Pd and Ag at 400 eV": -73.9, "Pd_pv and Ag_pv at 400 eV": -8.1, "Pd_sv_GW and Ag_sv_GW at 900 eV": 17.6}}, {"distance_Å": 1.1, "all_electrons_eV": 147.4, "VASP_eV": {"Pd and Ag at 400 eV": 38.49, "Pd_pv and Ag_pv at 400 eV": 128.9, "Pd_sv_GW and Ag_sv_GW at 900 eV": 161.7}, "error_in_%": {"Pd and Ag at 400 eV": -73.9, "Pd_pv and Ag_pv at 400 eV": -12.5, "Pd_sv_GW and Ag_sv_GW at 900 eV": 9.6}}, {"distance_Å": 1.2, "all_electrons_eV": 95.55, "VASP_eV": {"Pd and Ag at 400 eV": 28.06, "Pd_pv and Ag_pv at 400 eV": 82.22, "Pd_sv_GW and Ag_sv_GW at 900 eV": 100.8}, "error_in_%": {"Pd and Ag at 400 eV": -70.6, "Pd_pv and Ag_pv at 400 eV": -13.9, "Pd_sv_GW and Ag_sv_GW at 900 eV": 5.5}}, {"distance_Å": 1.3, "all_electrons_eV": 61.69, "VASP_eV": {"Pd and Ag at 400 eV": 22.28, "Pd_pv and Ag_pv at 400 eV": 54.18, "Pd_sv_GW and Ag_sv_GW at 900 eV": 64.15}, "error_in_%": {"Pd and Ag at 400 eV": -63.9, "Pd_pv and Ag_pv at 400 eV": -12.2, "Pd_sv_GW and Ag_sv_GW at 900 eV": 4.0}}, {"distance_Å": 1.4, "all_electrons_eV": 39.65, "VASP_eV": {"Pd and Ag at 400 eV": 18.08, "Pd_pv and Ag_pv at 400 eV": 36.4, "Pd_sv_GW and Ag_sv_GW at 900 eV": 40.76}, "error_in_%": {"Pd and Ag at 400 eV": -54.4, "Pd_pv and Ag_pv at 400 eV": -8.2, "Pd_sv_GW and Ag_sv_GW at 900 eV": 2.8}}, {"distance_Å": 1.5, "all_electrons_eV": 25.18, "VASP_eV": {"Pd and Ag at 400 eV": 14.28, "Pd_pv and Ag_pv at 400 eV": 24.39, "Pd_sv_GW and Ag_sv_GW at 900 eV": 25.61}, "error_in_%": {"Pd and Ag at 400 eV": -43.3, "Pd_pv and Ag_pv at 400 eV": -3.1, "Pd_sv_GW and Ag_sv_GW at 900 eV": 1.7}}, {"distance_Å": 1.6, "all_electrons_eV": 15.65, "VASP_eV": {"Pd and Ag at 400 eV": 10.63, "Pd_pv and Ag_pv at 400 eV": 15.84, "Pd_sv_GW and Ag_sv_GW at 900 eV": 15.79}, "error_in_%": {"Pd and Ag at 400 eV": -32.1, "Pd_pv and Ag_pv at 400 eV": 1.3, "Pd_sv_GW and Ag_sv_GW at 900 eV": 0.9}}, {"distance_Å": 1.8, "all_electrons_eV": 5.304, "VASP_eV": {"Pd and Ag at 400 eV": 4.435, "Pd_pv and Ag_pv at 400 eV": 5.528, "Pd_sv_GW and Ag_sv_GW at 900 eV": 5.317}, "error_in_%": {"Pd and Ag at 400 eV": -16.4, "Pd_pv and Ag_pv at 400 eV": 4.2, "Pd_sv_GW and Ag_sv_GW at 900 eV": 0.3}}, {"distance_Å": 2.0, "all_electrons_eV": 0.921, "VASP_eV": {"Pd and Ag at 400 eV": 0.769, "Pd_pv and Ag_pv at 400 eV": 0.967, "Pd_sv_GW and Ag_sv_GW at 900 eV": 0.919}}, {"distance_Å": 2.2, "all_electrons_eV": -0.85, "VASP_eV": {"Pd and Ag at 400 eV": -0.896, "Pd_pv and Ag_pv at 400 eV": -0.846, "Pd_sv_GW and Ag_sv_GW at 900 eV": -0.854}}, {"distance_Å": 2.4, "all_electrons_eV": -1.445, "VASP_eV": {"Pd and Ag at 400 eV": -1.475, "Pd_pv and Ag_pv at 400 eV": -1.448, "Pd_sv_GW and Ag_sv_GW at 900 eV": -1.447}}]}, "notes_on_the_results": {"doubts": ["At 1.4, 2.2, 2.4 Å a coupled-cluster amplitude is over 0.25, so one determinant describes the pair poorly, and MP2 and CCSD(T) are less sure there."]}, "run_times": ["a free atom's levels in PySCF, in r²SCAN and then Hartree–Fock, to choose its frozen core, 2 runs (1 atoms): 4 s each on 16 vCPUs (AMD EPYC).", "all-electron runs of a free atom in PySCF: a search of its configurations in r²SCAN, and then LDA, PBE0, ωB97M-V, Hartree–Fock, MP2 and CCSD(T), 2 runs (1 atoms): 29 to 70 s each on 16 vCPUs (AMD EPYC).", "all-electron runs of the pair at each distance in PySCF: a search of its configurations in r²SCAN, and then LDA, PBE0, ωB97M-V, Hartree–Fock, MP2 and CCSD(T) (2 atoms): 6,660 s on 32 vCPUs (Intel Xeon).", "a search of the pair's configurations, in all-electron Hartree–Fock in PySCF (2 atoms): 5,006 s on 16 vCPUs (Intel Xeon).", "all-electron runs of a free atom in PySCF, from each high-spin filling of its s and d orbitals: r²SCAN, LDA, PBE0, ωB97M-V, Hartree–Fock, MP2 and CCSD(T), 2 runs (1 atoms): 32 to 49 s each on 16 vCPUs (AMD EPYC, Intel Xeon).", "all-electron r²SCAN single points without spin in PySCF, of the pair and its atoms (2 atoms): 211 s on 16 vCPUs (AMD EPYC)."]}